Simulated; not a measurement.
{"material": "amorphous Si₅₀Li₂₃Al₁₅Sr₁₂ oxide", "nominal_atomic_percent": {"Al": 6.1, "Li": 9.35, "O": 59.35, "Si": 20.33, "Sr": 4.88}, "how_its_cells_were_made": "The learned potential PET-MAD-S 1.6 cooled 6 melts of about 102 atoms (starting temperature 4000 to 4400 K) at 110 to 120 K/ps, with its pressure corrected to DFT's, to 45% of their starting temperature, and then to 300 K in a few ps. VASP, in r²SCAN+rVV10 without spin, then relaxed each glass's atoms and volume at 0 K. Springs kept the hot anions from pairing. So fast a quench leaves more disorder than a real glass has, and the composition may really crystallise or unmix.", "cell": "Number 3 of 6. One cell's values scatter about the glass's.", "atoms_in_the_cell": {"Al": 6, "Li": 10, "O": 61, "Si": 21, "Sr": 5}, "structure": {"method": "A learned potential's quench, last relaxed in r²SCAN+rVV10 by our DFT code.", "cubic_cell_side_angstrom": 11.262, "positions_angstrom": {"Al": [[0.04, 7.14, 4.95], [0.64, 4.51, 8.65], [1.15, 7.41, 0.57], [5.08, 9.94, 9.81], [5.59, 7.57, 3.89], [10.85, 11.03, 9.75]], "Li": [[10.87, 5.19, 11.25], [0.2, 2.98, 5.9], [10.25, 2.4, 9.59], [4.23, 9.98, 6.04], [2.15, 7.43, 7.43], [4.58, 7.42, 0.49], [6.88, 7.26, 9.99], [0.22, 0.2, 1.18], [8.58, 7.71, 4.89], [9.9, 0.38, 3.73]], "O": [[1.69, 5.94, 8.76], [8.58, 7.92, 10.9], [0.72, 5.86, 1.35], [4.45, 2.86, 1.31], [11.23, 8.64, 4.1], [5.86, 9.29, 4.05], [1.02, 10.72, 10.67], [9.98, 0.84, 10.92], [8.31, 1.32, 1.81], [3.25, 0.44, 0.43], [4.24, 6.49, 9.02], [5.83, 8.58, 8.92], [11.14, 7.37, 10.56], [6.09, 11.15, 1.97], [10.01, 9.54, 9.34], [5.97, 6.77, 7.18], [9.99, 7.15, 6.1], [4.22, 2.5, 5.9], [9.23, 7.14, 8.6], [3.78, 8.4, 7.17], [5.52, 6.93, 2.26], [8.14, 5.45, 6.8], [2.37, 1.39, 9.47], [2.29, 5.76, 3.43], [11.0, 5.77, 3.9], [7.84, 10.64, 0.09], [1.34, 1.17, 2.38], [5.47, 9.32, 0.2], [10.74, 1.97, 4.32], [10.05, 7.96, 1.87], [6.45, 4.39, 1.94], [2.25, 0.91, 6.88], [10.49, 10.52, 2.37], [1.96, 2.41, 4.7], [6.23, 2.2, 3.3], [3.19, 4.54, 10.44], [3.4, 10.14, 9.55], [4.52, 4.04, 3.73], [2.69, 7.12, 11.03], [0.07, 3.83, 10.15], [6.1, 6.08, 11.17], [1.22, 8.75, 1.72], [3.38, 5.11, 5.8], [8.09, 6.33, 1.67], [0.84, 3.65, 2.66], [7.53, 8.87, 1.86], [1.19, 3.12, 7.68], [3.53, 0.16, 4.75], [6.1, 11.26, 9.38], [6.1, 2.55, 8.52], [5.95, 4.4, 5.9], [1.61, 6.98, 5.69], [8.13, 9.31, 5.54], [10.57, 5.0, 7.62], [7.6, 0.18, 4.11], [7.56, 1.89, 10.61], [4.01, 7.36, 4.53], [6.88, 6.65, 4.73], [0.02, 0.89, 8.47], [6.11, 10.83, 6.21], [8.18, 0.96, 8.14]], "Si": [[6.96, 1.35, 9.12], [11.08, 9.07, 2.57], [4.44, 4.01, 5.34], [2.98, 1.42, 5.52], [9.87, 8.0, 9.85], [7.06, 0.92, 2.78], [6.72, 5.84, 6.12], [5.33, 3.36, 2.51], [1.46, 1.59, 8.13], [0.84, 5.28, 2.86], [2.84, 6.35, 4.85], [4.85, 7.61, 8.0], [2.91, 5.99, 9.84], [0.83, 2.2, 3.49], [8.47, 0.87, 0.24], [6.89, 10.14, 4.98], [6.69, 9.96, 1.02], [9.54, 6.16, 7.28], [8.6, 7.8, 1.28], [6.51, 5.94, 1.46], [2.56, 11.23, 10.36]], "Sr": [[6.76, 1.93, 6.23], [7.84, 9.84, 7.86], [5.43, 3.8, 10.47], [2.13, 2.82, 0.49], [3.15, 10.67, 2.52]]}}, "density": {"method": "The volume that VASP's r²SCAN+rVV10 gave after the learned potential's quench.", "known_error": "It was 4% from the measured density (root mean square) in 45 oxide glasses and dense films.", "g_per_cm3": 2.6}, "thermal_conductivity": {"method": "Calculated by the harmonic theory of Allen and Feldman, in r²SCAN+rVV10 without spin, by our plane-wave PAW DFT code. That relaxed the cell's atoms again at its volume, to 0.003 eV/Å, and found its force constants by perturbation theory, at 500 eV and Γ. They were interpolated to 4×4×4 wavevectors, with the long-ranged forces of the Born charges. A mode's diffusivity sums its couplings to the others by the heat flux, and we gave that sum's delta function a Gaussian's standard deviation of 1.3 meV, which is four spacings of the lower half of the modes. The modes have Bose–Einstein statistics, and the structure is frozen at every temperature. Anharmonicity, the long free paths of sound waves, any electrons' heat and a film's interfaces are left out.", "known_error": "It usually reads low, and it failed its check on films. For about 55 bulk oxide glasses at room temperature, it gave a median 0.8 of the measured value, and 0.65 to 1.1 for eight in ten. About a quarter of those were measured as diffusivities, which we multiplied by our own heat capacities. For 19 oxide and nitride films the median was 0.8 too, but that range was 0.5 to 1.6, and it predicted the changes between one laboratory's films no better than assuming none. In–Zn and In–Ga–Zn oxides read 0.45 to 0.75, and no oxide of Hf or Zr could be checked. Other temperatures are nearly unchecked, and the cold values can be much lower still, as Si₃N₄'s was at 100 K.", "at_300_k_w_per_m_k": 0.802, "along_x_y_and_z_at_300_k_w_per_m_k": [0.757, 0.801, 0.847], "by_temperature_w_per_m_k": {"100 K": 0.398, "150 K": 0.557, "200 K": 0.667, "250 K": 0.745, "300 K": 0.802, "400 K": 0.878, "500 K": 0.924, "600 K": 0.954}}, "dielectric_response": {"method": "Perturbation theory in r²SCAN+rVV10 by our DFT code, on a shifted 2×2×2 mesh, with the ions' part from the harmonic modes at Γ. One soft mode can dominate that part in a cell.", "known_error": "These weren't themselves checked against measurements. In 356 oxide cells both constants were a median 2% above those of a method in VASP, whose static constant erred by about 25% against measured oxides. That one was 1.6 to 1.8 times too high for five of nine films with much La or Zr, and only 0.4 to 0.6 of the four highest measured constants, those of Nb₂O₅, SrTa₂O₆, LaLuO₃ and a bismuth borate.", "electronic_dielectric_constant": 2.35, "static_dielectric_constant": 6.09, "mean_born_charges_e": {"Al": 2.61, "Li": 1.04, "O": -1.66, "Si": 3.02, "Sr": 2.36}}, "run_times": ["r²SCAN+rVV10 relaxation, perturbation theory with a field and Allen–Feldman sums in our DFT code (103 atoms): 458 s on 16 vCPUs (AMD EPYC)."]}